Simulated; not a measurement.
{"formula": "RbLaHgTe3", "space_group": "Cmcm", "property": "Bader charges", "method": {"name": "r²SCAN+rVV10, with Bader's analysis of the density", "program": "our DFT code", "known_error": "In our tests on over 100 crystals, our DFT code's and VASP's mean charges of an element differed by 0.01 e in the median, and by about 0.3 e at most, in perchlorates, where our DFT code's match a calculation with all the electrons."}, "notes": ["Sites are numbered by element in the order of the structure's list, and are given only where an element's atoms differ by 0.05 e or more.", "A Bader charge is not an oxidation state: in a salt it's usually smaller, and in an alloy it also counts how the atoms share the space.", "Our own script averages the atoms' charges, and gives any maximum of the density on a bond between two like atoms of a non-metal or metalloid to those atoms.", "The values leave out spin–orbit coupling.", "The remaining notes are on the crystal's structure and ground state.", "The gap in r²SCAN+rVV10 is typically 20 to 30% too narrow, by our tests.", "With spin–orbit coupling a gap in r²SCAN+rVV10 is usually too narrow, so it needn't be nearer the real one than the gap without."], "structure": {"cell": {"a": 4.621, "b": 15.892, "c": 12.085}, "sites": [["Rb", "4c", 0, 0.2482, 0.25], ["La", "4a", 0, 0, 0], ["Hg", "4c", 0, 0.5401, 0.25], ["Te", "4c", 0, 0.9266, 0.25], ["Te", "8f", 0, 0.3636, 0.5555]], "relaxed_in": "r²SCAN+rVV10", "starting_structure": "a calculated one from the Alexandria database"}, "values": {"mean_charges_e": {"Rb": 0.8, "La": 1.75, "Hg": 0.0, "Te": -0.85}, "charges_of_unlike_sites_e": {"Te1": -0.8, "Te2": -0.88}, "mean_basin_volumes_Å3": {"Rb": 29.4, "La": 23.3, "Hg": 27.5, "Te": 47.2}}, "ground_state": {"method": "r²SCAN+rVV10", "program": "our DFT code", "energy_above_hull_meV_per_atom": 0, "magnetic_order": "none"}, "run_times": {"this_property": ["Our DFT code, r²SCAN+rVV10 single point with Bader charges (12 atoms, 96 k-points): 46 s on 4 vCPUs (Intel Xeon)."]}}